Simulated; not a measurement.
{"material": "amorphous Ga₅Hf₅Te₉₀ oxide", "family": "optical oxide films and glasses", "design": {"base": "Te", "second": "Hf", "second_percent": 5, "third": "Ga", "third_percent": 5, "fourth": null, "fourth_percent": 0}, "nominal_atomic_percent": {"Ga": 1.68, "Hf": 1.68, "O": 66.39, "Te": 30.25}, "method": "One cell of this glass, which learned potentials quenched from the melt and DFT then relaxed. One cell's values scatter about the glass's. Springs kept the hot anions from pairing. So fast a quench leaves more disorder than a real glass has, and the composition may really crystallise or unmix. VASP then calculated the cells in r²SCAN+rVV10 at one k-point, without spin. A cell counts as relaxed if no force is over 0.15 eV/Å. A learned potential proposes how the ions follow a strain or a field, and directions in which it slides are pinned. That can leave one cell's modulus a fifth too high. The moduli are Voigt's averages, an upper bound. Neighbours are counted within 1.32 times the cation's usual distance to its three nearest anions, and their means are over the cations. The mean bond length averages each kind of bond's median. The formation energy is from the elements' crystals and molecules, whose runs had their own cutoff and k-meshes, with no correction. The electrons' responses are plain r²SCAN's. The spectrum is of independent electrons on a finer mesh, with the empty bands raised by HSE06's shift. Tauc's line is fitted where α is 30,000 to 200,000 per cm, and no gap is given where it ends well below the cells' lowest transitions. The index is at 633 nm, from ε∞ in a finite field, with that spectrum's dispersion.", "check_against_measurements": {"summary": "Against measurements on dense films and bulk glasses of oxides and oxynitrides, this method's mean error, and its root-mean-square error in a change, were: density 1% low and 5% (45 cases); Young's modulus 18% low and 21% (29 cases); index 1% high and 3% (34 cases); dielectric constant κ 3% low and 37% (76 cases); Tauc gap 13% low and 23% (31 cases, and 1 with no value). Over amorphous materials of all sorts, they were 1% high and 2% for 50 bond lengths, and 1% high and 13% for 53 coordination numbers. No formation energy or thermal conductivity was compared.", "properties": {"density": {"bar": "met", "least_change_taken_as_resolved": "12%"}, "Young's modulus": {"bar": "missed, with an error in a change of 21% (23% among films), against a bar of 11% and 64% for predicting no change", "least_change_taken_as_resolved": "26%"}, "refractive index": {"bar": "missed, with an error in a change of 4.1% among films, against a bar of 3.5% and 19% for predicting no change", "least_change_taken_as_resolved": "7%"}, "dielectric constant κ": {"bar": "missed, with an error in a change of 37% (45% among films), against a bar of 15% and 90% for predicting no change", "least_change_taken_as_resolved": "57%"}, "Tauc gap": {"bar": "missed, with an error in a change of 23%, against a bar of 9% and 39% for predicting no change", "least_change_taken_as_resolved": "26%"}, "mean bond length": {"bar": "missed, with an error in a change of 2.7% among films, against a bar of 2% and 22% for predicting no change", "least_change_taken_as_resolved": "4%"}, "mean coordination number": {"bar": "missed, with an error in a change of 13% (15% among films), against a bar of 10% and 69% for predicting no change", "least_change_taken_as_resolved": "17%"}}}, "atoms_in_the_cell": {"Ga": 2, "Hf": 1, "O": 67, "Te": 31}, "density_g_per_cm3": 5.462, "youngs_modulus_gpa": 43.955, "mean_coordination": 4.118, "mean_bond_length_angstrom": 1.949, "formation_energy_ev_per_atom": -1.224, "bulk_modulus_gpa": 32.136, "shear_modulus_gpa": 17.277, "failures": [], "structure_from_the_learned_potential": {"cubic_cell_side_angstrom": 11.542, "positions_angstrom": {"Ga": [[2.18, 0.375, 2.112], [9.518, 7.919, 10.256]], "Hf": [[8.641, 1.54, 5.156]], "O": [[5.357, 9.564, 0.8], [4.578, 3.864, 2.791], [0.268, 11.391, 1.809], [9.133, 0.383, 1.786], [8.351, 7.325, 5.72], [2.998, 6.489, 1.436], [8.977, 10.912, 9.313], [9.089, 7.461, 2.813], [9.016, 0.872, 7.062], [10.16, 6.24, 9.896], [4.484, 6.088, 7.653], [11.126, 8.683, 9.374], [0.487, 9.083, 6.828], [1.137, 8.552, 1.635], [0.227, 9.902, 4.309], [7.882, 2.802, 3.784], [9.74, 4.224, 7.631], [7.081, 4.923, 8.178], [8.267, 1.942, 11.003], [5.843, 11.381, 7.46], [10.764, 1.641, 9.068], [2.494, 7.79, 3.878], [10.225, 2.852, 5.286], [6.553, 2.123, 1.639], [1.415, 1.501, 3.513], [4.914, 9.705, 5.498], [9.583, 4.79, 3.187], [1.579, 2.713, 7.932], [6.251, 2.258, 8.81], [5.868, 7.02, 9.933], [0.349, 4.236, 9.823], [10.386, 8.738, 0.23], [0.961, 7.035, 11.0], [2.898, 4.222, 5.88], [9.618, 5.092, 0.68], [2.787, 10.732, 0.688], [7.249, 9.113, 4.087], [8.336, 8.011, 8.839], [11.397, 6.54, 4.141], [3.316, 5.833, 10.167], [2.67, 10.386, 3.29], [7.059, 4.837, 2.282], [6.884, 4.065, 11.36], [0.415, 4.684, 5.931], [6.352, 7.609, 2.086], [4.058, 9.94, 10.01], [7.407, 10.959, 11.448], [9.311, 9.751, 6.896], [10.031, 0.386, 4.252], [5.426, 6.95, 5.113], [3.858, 0.878, 9.028], [0.653, 4.441, 2.071], [3.76, 1.836, 4.825], [10.932, 2.703, 0.013], [2.227, 8.674, 8.884], [1.929, 6.857, 6.181], [7.777, 8.214, 11.305], [6.94, 0.314, 4.837], [6.065, 8.352, 7.518], [4.073, 3.62, 8.325], [1.401, 11.312, 9.425], [1.878, 0.094, 5.922], [10.508, 7.045, 7.053], [7.519, 2.915, 6.367], [4.096, 0.958, 2.136], [4.535, 3.357, 0.205], [1.721, 1.953, 1.05]], "Te": [[1.618, 5.758, 4.707], [6.695, 8.654, 9.408], [10.525, 6.268, 2.325], [5.12, 2.035, 3.296], [2.826, 10.527, 8.554], [8.053, 3.225, 8.127], [0.139, 2.635, 1.821], [0.839, 2.229, 9.761], [7.271, 7.203, 4.028], [4.481, 11.07, 11.516], [0.685, 7.62, 8.046], [10.008, 8.368, 5.772], [8.428, 3.499, 2.141], [10.211, 11.24, 7.933], [5.394, 4.798, 1.215], [10.033, 4.654, 5.788], [2.482, 4.462, 7.698], [2.963, 8.422, 2.174], [1.9, 1.911, 5.264], [6.234, 2.239, 11.264], [0.653, 8.964, 11.217], [1.933, 9.825, 5.023], [10.371, 10.73, 2.84], [7.232, 9.14, 1.364], [2.106, 5.573, 11.533], [9.103, 0.244, 11.307], [5.362, 5.282, 9.154], [6.692, 10.31, 5.917], [9.998, 4.464, 10.447], [4.95, 1.544, 7.629], [4.532, 7.85, 6.475]]}}, "structure_relaxed_by_dft": {"cubic_cell_side_angstrom": 11.757, "positions_angstrom": {"Ga": [[1.937, 0.361, 1.966], [9.958, 7.353, 10.659]], "Hf": [[8.753, 1.617, 4.933]], "O": [[5.07, 10.112, 1.044], [4.287, 3.779, 2.44], [0.087, 11.589, 1.762], [9.197, 11.051, 1.468], [8.757, 7.311, 5.749], [2.55, 6.642, 2.157], [8.922, 11.565, 9.104], [8.848, 8.051, 2.663], [9.466, 0.673, 6.624], [10.959, 5.882, 10.108], [4.865, 6.198, 7.901], [11.424, 8.524, 9.686], [0.5, 9.175, 7.011], [1.066, 8.921, 1.741], [0.202, 10.71, 4.734], [7.926, 2.974, 3.643], [10.045, 4.063, 7.563], [7.49, 4.946, 8.124], [8.748, 1.428, 11.414], [5.952, 0.131, 7.481], [11.361, 1.548, 9.887], [2.27, 8.288, 4.194], [10.399, 2.957, 5.022], [6.778, 2.165, 1.407], [1.421, 1.641, 3.302], [5.165, 9.893, 5.838], [9.285, 5.246, 2.927], [1.586, 2.464, 8.005], [6.32, 2.554, 8.659], [6.467, 6.712, 10.174], [0.88, 3.879, 10.102], [10.776, 8.417, 0.311], [1.785, 7.498, 11.344], [3.02, 3.854, 6.161], [9.181, 6.344, 0.372], [2.624, 11.157, 0.481], [7.549, 9.356, 4.561], [8.658, 8.351, 9.825], [11.582, 6.962, 4.525], [2.997, 4.898, 0.12], [2.566, 10.719, 3.295], [6.758, 4.875, 1.945], [7.713, 3.757, 10.84], [0.446, 4.758, 5.938], [5.911, 8.202, 2.793], [4.107, 10.251, 10.263], [7.49, 10.703, 11.244], [9.52, 9.697, 7.218], [9.914, 0.57, 3.683], [5.77, 7.153, 5.503], [4.009, 0.904, 9.093], [1.145, 4.332, 2.38], [3.796, 2.094, 4.487], [10.977, 3.909, 0.482], [2.29, 8.949, 9.003], [2.051, 6.916, 6.5], [6.968, 8.189, 0.357], [7.084, 0.333, 4.901], [6.409, 8.57, 7.898], [3.939, 3.618, 8.703], [1.549, 11.56, 9.242], [2.263, 0.516, 5.866], [10.802, 7.13, 7.278], [7.818, 2.904, 6.324], [4.01, 1.007, 1.912], [5.149, 3.491, 11.559], [1.333, 1.94, 0.793]], "Te": [[1.507, 6.215, 4.865], [6.858, 8.631, 10.171], [10.049, 6.773, 1.974], [5.06, 2.098, 3.024], [3.099, 10.662, 8.654], [8.277, 3.164, 8.097], [0.135, 2.786, 1.954], [1.431, 1.813, 9.902], [7.347, 7.482, 4.324], [4.388, 11.521, 11.736], [0.809, 7.727, 8.206], [10.363, 8.415, 5.934], [8.279, 3.767, 1.991], [10.302, 11.321, 7.867], [4.939, 4.899, 1.003], [10.302, 4.672, 5.763], [2.39, 4.256, 7.884], [2.796, 8.652, 2.412], [1.979, 2.248, 5.09], [6.826, 2.182, 11.225], [0.705, 9.065, 11.406], [1.959, 10.397, 5.141], [10.535, 10.783, 2.83], [6.835, 9.454, 1.75], [1.515, 5.785, 0.789], [9.246, 11.37, 11.222], [5.852, 5.212, 9.17], [6.89, 10.669, 6.169], [10.757, 4.008, 10.344], [4.922, 1.733, 7.665], [4.915, 8.069, 6.908]]}}, "run_times": ["melt and quench on the learned potential PET-MAD-S 1.6 (with VASP's single points, to correct its pressure), 6 runs (99 to 101 atoms): 5,011 to 6,570 s each on 4 vCPUs (AMD EPYC, Intel Xeon).", "r²SCAN+rVV10 relaxation in VASP, 6 runs (99 to 101 atoms): 615 to 4,354 s each on 16 vCPUs (AMD EPYC, Intel Xeon).", "r²SCAN response to a field in VASP, 4 runs (101 atoms): 802 to 1,780 s each on 16 vCPUs (AMD EPYC, Intel Xeon).", "r²SCAN+rVV10 force constants in VASP, 4 runs (101 atoms): 1,060 to 1,456 s each on 16 vCPUs (AMD EPYC, Intel Xeon).", "r²SCAN+rVV10 elastic constants in VASP, 6 runs (99 to 101 atoms): 882 to 3,478 s each on 16 vCPUs (AMD EPYC, Intel Xeon).", "HSE06 levels in VASP, 4 runs (101 atoms): 155 to 244 s each on 16 vCPUs (AMD EPYC, Intel Xeon).", "r²SCAN optical spectrum in VASP, 4 runs (101 atoms): 380 to 1,371 s each on 16 vCPUs (AMD EPYC, Intel Xeon)."]}